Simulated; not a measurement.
{"formula": "YPdAs2", "space_group": "I4/mmm", "property": "relaxed structure and formation energy", "method": {"name": "r²SCAN", "program": "dft", "known_error": "On compounds other than oxides and halides in our tests, it missed measured formation enthalpies by 0.06 eV per atom and volumes by 1.6% on average. Its competing phases and elements may have used any of our builds. Put on one zero, their energies agreed within 0.13 meV per atom in nine of ten, but about one magnetic run in fifty ended in another state."}, "notes": ["A learned potential took the relaxation's first steps, and DFT finished it. No distortion of lower symmetry was looked for, except any that an order of spins or orbitals brings, so the crystal may be unstable against one.", "The hull is built from a list of measured and predicted phases of these elements, in the same method. Most of those were relaxed by a learned potential and then loosely by DFT, which in a few left the potential's cell as it was.", "In our tests the cohesive energies of 22 transition metals missed by 0.4 eV per atom on average, and a compound carries its elements' errors in proportion.", "The states at the Fermi level are averaged over about 0.1 eV.", "A label such as As1 counts that element's sites, in the structure's order.", "The formation energy is relative to hcp Y (ferromagnetic in r²SCAN, unlike the real metal; the moments lower that metal by about 40 meV per Y atom), fcc Pd (ferromagnetic in r²SCAN, unlike the real metal; the moments lower that metal by about 10 meV per Pd atom) and black As (not its usual form).", "Our list of phases has no other structure of this formula, so none was compared."], "values": {"formation_energy_eV_per_atom": -0.943, "energy_above_hull_meV_per_atom": 144, "cohesive_energy_eV_per_atom": 4.43, "band_gap_eV": 0.0, "states_at_fermi_level_per_eV_per_atom": 0.64, "unenhanced_sommerfeld_coefficient_mJ_per_K2_per_mol_of_atoms": 1.5, "density_g_per_cm3": 7.27, "volume_Å3_per_atom": 19.7, "magnetic_order": "none", "dimensions_of_bonding": 3, "is_polar": false, "nearest_neighbours_Å": {"Pd–As": 2.55, "As–As": 2.87, "Y–As": 2.99}, "neighbours": {"Y": "8 As (4 at 2.99 and 4 at 3.05 Å) and 4 Pd at 3.29 Å", "Pd": "4 As at 2.55 Å, 4 Pd at 2.87 Å and 4 Y at 3.29 Å [PdAs₄ tetrahedron, angles 105 to 112°]", "As1": "4 As at 2.87 Å and 4 Y at 2.99 Å", "As2": "4 Pd at 2.55 Å and 4 Y at 3.05 Å"}, "lowest_mixture_of_other_formulas": [{"formula": "YAs", "space_group": "Fm-3m", "share_of_atoms": 0.5, "formation_energy_eV_per_atom": -1.816, "structure_is_from": "the Materials Project"}, {"formula": "PdAs2", "space_group": "Pa-3", "share_of_atoms": 0.273, "formation_energy_eV_per_atom": -0.345, "structure_is_from": "the Materials Project"}, {"formula": "Pd7As3", "space_group": "R-3", "share_of_atoms": 0.227, "formation_energy_eV_per_atom": -0.376, "structure_is_by_analogy": true}], "energy_above_that_mixture_meV_per_atom": 144}, "structure": {"cell": {"a": 4.059, "c": 19.134}, "sites": [["Y", "4e", 0, 0, 0.1147], ["Pd", "4d", 0, 0.5, 0.25], ["As", "4c", 0, 0.5, 0], ["As", "4e", 0, 0, 0.331]], "relaxed_in": "r²SCAN", "before_relaxation": {"source": "a calculated one from the Alexandria database", "space_group": "I4/mmm", "cell": {"a": 4.112, "c": 18.899}, "sites": [["Y", "4e", 0, 0, 0.1148], ["Pd", "4d", 0, 0.5, 0.25], ["As", "4c", 0, 0.5, 0], ["As", "4e", 0, 0, 0.3324]]}}, "notes_on_the_results": {"notes": ["Through its 8 As, Y shares faces with 5 Y, edges with 4 Pd, and corners with 8 Y and 8 Pd. Through its 4 As, Pd shares edges with 4 Y and 4 Pd, and corners with 8 Y and 4 Pd (Pd–As–Pd 105°).", "No lower state came from starting with parallel or opposed spins."]}, "run_times": {"relaxation_and_ground_state": ["The learned potential PET-MAD, first guess at the structure, which DFT may not use (8 atoms): 14 s on 4 vCPUs (AMD EPYC).", "r²SCAN single point, 9 runs: from 4 s (8 atoms, 200 k-points, light settings) to 19 s (16 atoms, 100 k-points, spin-polarised, light settings) on 4 vCPUs (AMD EPYC), summing to 75 s.", "r²SCAN single point, 2 runs (16 atoms, 100 k-points, spin-polarised, light settings): 8 s each on 16 vCPUs (AMD EPYC).", "r²SCAN relaxation (8 atoms, 256 k-points, 7 steps): 13 s on 4 vCPUs (AMD EPYC).", "r²SCAN relaxation (8 atoms, 576 k-points, 5 steps): 6 s on 16 vCPUs (AMD EPYC).", "r²SCAN single point with band energies (8 atoms, 288 k-points, bands at 157 k-points): 12 s on 16 vCPUs (Intel Xeon).", "Together these used 16 vCPU-minutes."]}}